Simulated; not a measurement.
{"formula": "LiSn2As2", "space_group": "R-3m", "property": "relaxed structure and ground state", "method": {"name": "PBE+D3", "program": "dft", "in_general": "The crystal is relaxed with density functional theory in a plane-wave PAW code, using PBE+D3, with spin. That is PBE, a GGA functional, with the D3(BJ) correction for dispersion forces. DFT starts from a learned potential's guess (PET-MAD or PET-OMat) where that lies near the starting structure, and from the starting structure too where the guess goes far. A few collinear magnetic orders are tried wherever a moment survives, and the relaxation keeps the starting symmetry unless such an order lowers it. All this is at 0 K, for perfectly ordered crystals, without zero-point energy, spin–orbit coupling or a Hubbard U.", "caveats": ["The real crystal has Sn in place of some of this Li. This is the ideal LiSn₂As₂."]}, "values": {"volume_Å3_per_atom": 22.54, "density_g_per_cm3": 5.81, "formation_energy_eV_per_atom": -0.266, "band_gap_eV": 0.0, "magnetic_order": "none"}, "structure": {"cell": {"a": 3.989, "c": 24.528}, "sites": [["Li", "3a", 0, 0, 0], ["Sn", "6c", 0, 0, 0.2148], ["As", "6c", 0, 0, 0.3939]], "relaxed_in": "PBE+D3", "starting_structure": "a calculated one, made by putting other elements into a structure from the Materials Project or the Crystallography Open Database and relaxing it with the learned potential PET-OMat", "before_relaxation": {"space_group": "R-3m", "cell": {"a": 4.015, "c": 26.041}, "sites": [["Li", "3a", 0, 0, 0], ["Sn", "6c", 0, 0, 0.2144], ["As", "6c", 0, 0, 0.3977]]}}, "notes_on_the_results": {"notes": ["Relaxed LiSn₂As₂: space group R-3m, 5 atoms in the primitive cell, 22.54 Å³ per atom, 5.81 g/cm³", "Neighbours: Li has 6 As at 2.74 Å [LiAs₆ octahedron, angles 87 to 93°]. Sn has 3 As at 2.71 Å and 3 Sn at 3.30 Å. As has 3 Sn at 2.71 Å and 3 Li at 2.74 Å. The shortest Li–Sn distance is 3.71 Å and Li–Li 3.99 Å.", "Formation energy: −0.266 eV per atom, from bcc Li (space group Im-3m), white Sn (space group I4_1/amd; PBE+D3 puts this form 49 meV per atom lower than grey Sn) and grey As (space group R-3m).", "Magnetism: no moments survive from a start with parallel spins.", "Band gap (PBE+D3): none, so it is a metal. The density of states at the Fermi level, averaged over about 0.1 eV, is 0.30 per eV per atom."]}, "run_times": {"this_calculation": ["The learned potential PET-MAD, first guess at the structure, which DFT may not use (5 atoms): 10 s on 4 vCPUs (Intel Xeon).", "PBE+D3 single point, 3 runs (5 atoms): from 4 s (100 k-points, spin-polarised) to 5 s (338 k-points, spin-polarised, light settings) on 4 vCPUs (AMD EPYC), summing to 13 s.", "PBE+D3 relaxation, 2 runs (5 atoms, 7 steps): 12 s (800 k-points) and 20 s (392 k-points) on 4 vCPUs.", "PBE+D3 single point with band energies (5 atoms, 400 k-points, bands at 276 k-points): 10 s on 4 vCPUs (AMD EPYC).", "s-dftd3, D3 dispersion energies at several volumes (5 atoms): 1 s on 4 vCPUs (Intel Xeon).", "Together these used 4.4 vCPU-minutes."]}}